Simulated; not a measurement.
{"formula": "NdAu2Ge2", "space_group": "I4/mmm", "property": "orbital make-up of the electronic states", "method": {"name": "r²SCAN, with Löwdin's projections of the states", "program": "our DFT code", "known_error": "In our tests on 61 crystals, our DFT code and VASP agreed within 0.05 eV on a centre and 1 point on a share nine times in ten, but another choice of orbitals often changes a share by 10 to 60% of itself, and typically moves a centre by 0.1 eV, or by 0.3 for an early metal's d and 0.7 for a metal's p."}, "notes": ["Our DFT code projects the states on free atoms' orbitals, made orthogonal by Löwdin's method, and our own script averages over energy, so counts and shares are approximate.", "A shell's centre is the mean energy of the middle 80% of its filled states, over all its element's atoms, and its marks are the means around their 10% and 90% points. Its count includes its share of the bonds, so a formally empty shell has one too.", "Energies are from the Fermi level, and states are counted down to −12 eV, or −17 for Nd 5d, Ge 4s and Ge 4p. A shell may have gaps between its marks, so its centre is a mean and needn't be a level. Weight in a distant band can pull a mark far out, and the centre too.", "Densities of states are of both spins, and are converged to about 5%, except beside narrow peaks and in dips. Those at the Fermi level are averaged over about 0.1 eV, so beside a steep edge they take in its tail.", "The rest of the states lies in shells that aren't named, such as most elements' outer s, or in no orbital, as between the atoms. Most metals' empty p shells aren't projected on, so their neighbours' counts and shares take in part of that weight.", "The d shell of Nd is wide enough to take in part of the neighbours' states, so its weight in the filled states and at the Fermi level can be too high.", "These states are calculated without spin–orbit coupling, which would split Au 5d.", "The remaining notes are on the crystal's structure and ground state.", "Nd is calculated as trivalent, with its 4f electrons held in the core, so their moment and levels are left out. Its PAW file is pslibrary's, regenerated with an added f projector that was set by agreement with VASP.", "The ground state's values with spin–orbit coupling are our DFT code's without it, plus the changes that VASP finds in r²SCAN, since our DFT code can't add it with our PAW files that hold 4f electrons in the core."], "values": {"filled_shells": {"Nd 5d": {"electrons_per_atom": 2.2, "centre_eV": -2.74, "lower_mark_eV": -8.0, "upper_mark_eV": -0.5}, "Au 5d": {"electrons_per_atom": 9.6, "centre_eV": -5.36, "lower_mark_eV": -6.7, "upper_mark_eV": -3.4}, "Ge 4s": {"electrons_per_atom": 1.4, "centre_eV": -9.37, "lower_mark_eV": -11.5, "upper_mark_eV": -2.6}, "Ge 4p": {"electrons_per_atom": 3.1, "centre_eV": -3.97, "lower_mark_eV": -7.5, "upper_mark_eV": -1.0}}, "states_at_the_fermi_level_per_eV_per_atom": 0.25, "mean_states_per_eV_per_atom_in_ranges_from_the_fermi_level": {"−1.5 to 0 eV": 0.35, "−0.3 to 0 eV": 0.26, "0 to 0.3 eV": 0.23, "0 to 1.5 eV": 0.33}, "shares_at_the_fermi_level_percent": {"Ge 4p": 37, "Nd 5d": 34, "Au 5d": 12, "Ge 4s": 6, "the rest": 12}, "states_at_the_fermi_level_per_eV_per_atom_of_its_element": {"Nd 5d": 0.41, "Au 5d": 0.076, "Ge 4s": 0.036, "Ge 4p": 0.22}}, "structure": {"cell": {"a": 4.401, "c": 10.515}, "sites": [["Nd", "2a", 0, 0, 0], ["Au", "4d", 0, 0.5, 0.25], ["Ge", "4e", 0, 0, 0.3841]], "relaxed_in": "r²SCAN", "starting_structure": "a calculated one from the Materials Project"}, "ground_state": {"method": "r²SCAN", "program": "our DFT code", "energy_above_hull_meV_per_atom": 10, "magnetic_order_without_4f_moments": "none"}, "notes_on_the_results": {"notes": ["Within 1.5 eV of the Fermi level the density of states, per eV and atom and averaged over about 0.1 eV, is highest (0.61) at the lower end of that range. Within 1.5 eV of the Fermi level it is lowest (0.15) at +0.45 eV."]}, "run_times": {"this_property": ["Our DFT code, r²SCAN single point with density of states (5 atoms, 9×9×9 k-mesh, 16×16×16 k-mesh for the density of states): 34 s on 4 vCPUs (AMD EPYC)."]}}